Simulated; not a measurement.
{"formula": "Tl2ScPuSe4", "space_group": "P2/m", "property": "effective masses", "method": {"name": "r²SCAN+rVV10 without spin–orbit coupling or phonons, as the bare bands' conductivity masses, averaged over each edge's carriers at 300 K", "program": "The DFT code and BoltzTraP2 26.3.1"}, "notes": ["A carrier's mass is the harmonic mean over directions.", "The distance to the next band is the least at one k-point, among the states within 0.1 eV of the edge.", "The moments are held in their order, which a real crystal may have lost at 300 K. Another order, even of nearly the same energy, can halve or double a heavy mass.", "Values are capped at 50 mₑ. A heavier mass is only rough, and the interpolation's noise can make it far too light.", "In reality an actinide's 5f bands are much changed by spin–orbit coupling and by correlation, which are left out, so the figures for any edge that is made of them are only a rough guide.", "The remaining notes are on the crystal's structure and ground state.", "A partly filled 5f shell has several states in r²SCAN, and a calculation can end in one that is up to 0.1 eV per atom above the lowest, with another gap and another ranking of the magnetic orders.", "r²SCAN puts the filled 5f levels of plutonium too high and the empty ones too low, so the real gap may be much wider than r²SCAN's.", "With spin–orbit coupling a gap in r²SCAN+rVV10 is usually too narrow, so it needn't be nearer the real one than the gap without.", "r²SCAN+rVV10 can choose the wrong magnetic order, or give one to a crystal that really has none."], "caution": "Some of these results are doubtful; see the notes after them.", "values": {"electron_mass_mₑ": 22, "electron_masses_by_direction_mₑ": {"along b": 9.0, "at 8° from c": "over 50", "at 8° from the normal to the bc plane": "over 50"}, "electron_density_of_states_mass_mₑ": 14, "effective_density_of_conduction_states_at_300_K_per_cm3": 1.4e+21, "distance_to_the_next_conduction_band_of_its_spin_eV": 0.03, "hole_mass_mₑ": 12, "hole_masses_by_direction_mₑ": {"along b": 4.2, "at 11° from [10−1]": "over 50", "at 4° from [101]": "over 50"}, "hole_density_of_states_mass_mₑ": 13, "effective_density_of_valence_states_at_300_K_per_cm3": 1.1e+21, "distance_to_the_next_valence_band_of_its_spin_eV": 0.0}, "structure": {"cell": {"a": 7.142, "b": 4.074, "c": 7.969, "beta": 106.84}, "sites": [["Tl", "1a", 0, 0, 0], ["Tl", "1e", 0.5, 0.5, 0], ["Sc", "1f", 0, 0.5, 0.5], ["Pu", "1g", 0.5, 0, 0.5], ["Se", "2m", 0.2172, 0, 0.6984], ["Se", "2n", 0.2479, 0.5, 0.2946]], "relaxed_in": "r²SCAN+rVV10", "starting_structure": "a calculated one from the Alexandria database"}, "ground_state": {"method": "r²SCAN+rVV10", "program": "dft", "energy_above_hull_meV_per_atom": 13, "magnetic_order": "antiferromagnetic"}, "notes_on_the_results": {"notes": ["Electrons: 8.96 mₑ along b, 52 at 8° from c and 150 at 8° from the normal to the bc plane, with a harmonic mean of 21.8. Their density-of-states mass, with all bands and valleys, is 14.4 mₑ. At the edge's own wavevector, the next band of its spin lies 0.04 eV higher. Among the states within 0.1 eV of the edge, that vertical distance falls to about 0.03 eV.", "Holes: 4.23 mₑ along b, 79 at 11° from [10−1] and 230 at 4° from [101], with a harmonic mean of 11.8. Their density-of-states mass, with all bands and valleys, is 12.6 mₑ. At the edge's own wavevector, the next band of its spin lies 0.43 eV lower. Among the states within 0.1 eV of the edge, that vertical distance falls to zero.", "The gap of these bands, 0.80 eV, is well under HSE06's, 1.49, so their edges may be other states than the real ones, or have other shapes.", "The magnetic cell is twice as large as the crystal's primitive cell. That folds the bands, so the next band can be the same one, brought from another wavevector.", "The remaining notes are on the crystal's structure and ground state.", "The ground state's moments on plutonium are the spins alone, without the orbital moments that spin–orbit coupling brings. The real moments on plutonium, and their order, may be quite different, or they may vanish."], "on_the_method": {"known_error": "We have no test on magnets or on bands as narrow as its electrons' and holes', whose masses depend strongly on the functional, and whose real carriers often hop as small polarons."}}, "run_times": {"this_property": ["r²SCAN+rVV10 single point with band energies, 5 runs (16 atoms, 100 k-points, spin-polarised): from 2.2 min (bands at 39 k-points) to 5.0 min (bands at 320 k-points) on 16 vCPUs (Intel Xeon), summing to 20 min.", "BoltzTraP2, band interpolation and Boltzmann transport (16 atoms, 18 bands, 516 irreducible k-points): 7 s on 4 vCPUs (AMD EPYC).", "Together these used 5.2 vCPU-hours."]}}